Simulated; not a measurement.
{"step": "SiH3N(CH3)2* → SiH2N(CH3)2* + H*", "covered_by": "I*, 7 in the cell, or 5.6 a nm²", "face": "tetragonal MoSi₂(112)", "about": "Part of a network of reactions for the thermal atomic layer deposition of MoSi2 on itself. The slab was cut from the crystal at rev-vdW-DF2's lattice (a = 3.215, c = 7.867 Å), and is 8.3 Å thick, with its lowest 57% of atoms held and Si outermost. In rev-vdW-DF2 it had the lowest surface energy of 19 endings of 9 low-index faces that aren't polar, each in its smallest cell, at chemical potentials midway between those of the film's equilibria with its two neighbouring solids. In rev-vdW-DF2's tests of this slab with Cl, CO and an adatom, a finer k-mesh than the energies' moved an energy of adsorption by up to 0.02 eV (1.8%), a wider cell (where the site was the same) by 0.03 eV (2.3%), and more held layers by 0.09 eV (7.4%), where the percentages are of those energies' mean size. Its outer atoms shift off their symmetric places, in patterns that lie within 0.02 eV a cell of one another. The film is taken to be this form of the crystal, though it may grow in another, or be amorphous.", "method": "Plane-wave PAW DFT in our DFT code. rev-vdW-DF2 made the structures and vibrations, from starts that learned potentials proposed, and r²SCAN+rVV10, optB88-vdW and RPBE are single points on those structures. optB88-vdW is close kin to rev-vdW-DF2, so their agreement shows little. RPBE has no dispersion, so it binds large fragments too weakly, to the slab and to each other. A star marks what is adsorbed. Energies are electronic, with no zero-point energy unless they say so. PET-MAD ran with D3 dispersion. The slab is Mo24Si60, with its lowest 48 atoms held, in a cell of 1.24 nm² by 25 Å, with a dipole correction. Its k-mesh is 2×2 shifted for structures and 3×3 for energies, which are extrapolated from a Gaussian smearing of 0.2 eV. Each energy had a search for lower electronic states. rev-vdW-DF2's also tested for a magnet, and the other methods have spin only where it found one. In a bond or a structure the slab's atoms are marked (s) and the layer's (l), and z is from the slab's highest atom under the layer alone. Atoms count as bonded within 1.22 times the sum of their covalent radii plus 0.1 Å, and hollows of different stacking aren't told apart. Wavenumbers are with the slab held still, so by the reduced mass the stretch of a bond to one of its atoms is too low, by up to about half where that atom is much the lighter. The layer is held still too, so the stretch of a heavy atom's bond to one of its light atoms can be several times too low. The layer's copies are spectators, and whatever the equation names is added to them. Every structure has that same count, which stay whole on the slab but are arranged anew, and its energy is taken against the layer alone, as its own search arranged it, which needn't be the lowest way. What is added can squeeze the spectators into the rest of a small cell, which can cost more than on a wide face at this coverage. Only a metal atom that is added, bare or in a complex, may bond to spectators, and not if one of its ligands is their like. Any other bond to one counts as another species, and so as another step. Whether such a layer would form, or last at a process's temperature, isn't tested here. Each reactant and product is at its lowest found, in a cell of its own with the whole layer. But SiH3N(CH3)2* was sought by landing the free molecule, so a lower form may lie behind a barrier. A path may pass through such a form, and the values still count from the given one.", "the_layer_alone_in_rev-vdW-DF2": {"copies_by_their_bonds": {"I to 1 Si": 6, "I to 1 Mo and 2 Si": 1}, "it_rebuilds_the_face": "It moves atoms of the slab by up to about 1.0 Å."}, "search": "The learned potential PET-MAD began 18 scans and 40 guesses with the bonds half made, tried tops in 80 further arrangements of the spectators, and refined the lowest. DFT tried 1 of its lowest paths, and a lower one may exist. Moves between sites, of the spectators too, are taken to be faster than the step.", "known_errors": ["Against 15 barriers of small molecules on Ru, Rh, Ir and NiAl, derived from measurements (three are those of functionals that match molecular beams, one of them RPBE), the mean absolute error was 0.41 eV (46% of the mean size) in rev-vdW-DF2, 0.50 (55%) in r²SCAN+rVV10, 0.35 (39%) in optB88-vdW and 0.16 (18%) in RPBE. On average rev-vdW-DF2 put the 7 from the gas 0.56 eV (77%) too low, the 5 splittings on the surface 0.29 eV (31%) too low and the 3 recombinations 0.28 eV (22%) too high. In rev-vdW-DF2, 29 differences between them of over 0.2 eV (0.87 on average) were 58% off, and 86% had the right sign. So rev-vdW-DF2 missed our pass mark (0.2 eV and 25%, with differences under 50% off and 85% right in sign). RPBE met it. Trends between faces are barely tested. No measured case had a halogen, a precursor or a large ligand, or was on Mo or a silicide.", "That check is of clean faces. Among spectators only two values were checked, water's binding among O on Ru and CO's barrier to burning among O on Rh (with 0.44 of a layer, against the measured 0.5), and the mean absolute error was 0.18 eV (20% of the mean size) in rev-vdW-DF2, 0.33 (37%) in r²SCAN+rVV10, 0.18 (21%) in optB88-vdW and 0.27 (30%) in RPBE. These are too few for a pass.", "A lower arrangement may exist. A fragment that is no step's reactant has seldom had such a start.", "Of 161 random states and tops on covered faces, a search twice as long from another seed found one lower by over 0.1 eV for 29 (18%), by 1.12 eV at most, and only a higher one for 25. It found one for 1 of the 2 that had none.", "In 14 random cases with no spin in the narrower cells, VASP's r²SCAN+rVV10 gave the saddles' heights over their two ends within 0.008 eV of this program's on average (1.0% of their mean size), and 0.04 eV at worst."], "outcome": "The top is a saddle that was converged on DFT's forces, with a negative curvature along its mode. DFT relaxations from its two sides gave the structures before and after it. Those could stop at 0.05 eV/Å, so either may be a shelf and no true minimum.", "top_above_the_reactants_eV": {"covered": {"rev-vdW-DF2": 0.51, "r²SCAN+rVV10": 0.64, "optB88-vdW": 0.57, "RPBE": 0.49, "range": "0.15 eV, 27% of their mean size (0.13 eV without RPBE)"}, "clean": {"rev-vdW-DF2": 0.41, "r²SCAN+rVV10": 0.48, "optB88-vdW": 0.47, "RPBE": 0.45}}, "top_above_the_free_molecule_eV": {"covered": {"rev-vdW-DF2": 0.13, "r²SCAN+rVV10": 0.08, "optB88-vdW": 0.17, "RPBE": 2.29, "range": "2.21 eV, 331% of their mean size (0.09 eV without RPBE)", "signs": "agree"}, "clean": {"rev-vdW-DF2": -0.87, "r²SCAN+rVV10": -0.9, "optB88-vdW": -0.84, "RPBE": 0.22}}, "rise_of_the_top_from_the_clean_face_eV": {"rev-vdW-DF2": 1.0, "r²SCAN+rVV10": 0.98, "optB88-vdW": 1.01, "RPBE": 2.06, "range": "1.08 eV, 86% of their mean size (0.03 eV without RPBE)", "signs": "agree"}, "rates": {"about": "By transition-state theory, at kT/h over the highest in free energy of the top and the two sides, with no tunnelling, diffusion or count of equivalent paths. Where two fragments meet, a constant is per site, and is to be multiplied by both coverages. The adsorbate's atoms vibrate harmonically on a rigid slab, with imaginary modes and those under 50 cm⁻¹ raised to that, which understates the entropy of what is loosely bound. They leave out the layer's own vibrations and the entropy of its arrangements. The products apart have no energy here, so no rise to them is counted.", "°C": [200, 300, 400], "forward": {"rev-vdW-DF2_zero_point_change_to_the_top_eV": -0.05, "rev-vdW-DF2_prefactor_over_the_top_at_300_°C_per_s": "2.9e+12", "log10_rate_constant_per_s": {"rev-vdW-DF2": [7.6, 8.4, 9.0], "r²SCAN+rVV10": [6.1, 7.2, 8.0], "optB88-vdW": [6.8, 7.8, 8.5], "RPBE": [7.8, 8.6, 9.2], "range": [1.7, 1.4, 1.2], "range_without_RPBE": [1.5, 1.2, 1.0]}}, "from_the_gas": {"about": "Of an ideal gas that is trapped at every collision, and then either leaves or takes this step, on 15 sites a nm². It assumes a free way to where the path begins, which may be a ready hole in the layer, so the real chance may be orders of magnitude lower.", "collisions_per_site_and_s_at_10_Pa": [9300.0, 8500.0, 7800.0], "log10_chance_per_collision_if_the_way_in_is_free": {"rev-vdW-DF2": [-8.2, -7.8, -7.5], "r²SCAN+rVV10": [-7.7, -7.4, -7.2], "optB88-vdW": [-8.8, -8.3, -7.9], "RPBE": [-31.3, -26.8, -23.7], "range": [23.6, 19.4, 16.5], "range_without_RPBE": [1.1, 0.9, 0.7]}}}, "in_rev-vdW-DF2": {"apart": {"SiH3N(CH3)2*": "N to 1 Si", "H*": "H to 1 Mo and 1 Si"}, "along_the_path": {"before": {"eV_against_the_top_on_the_structures_mesh": -0.48, "parting_Si10–H12_Å": 1.48, "bonded": "N to 1 Si"}, "top": {"eV_against_the_top_on_the_structures_mesh": 0.0, "parting_Si10–H12_Å": 1.62, "bonded": "N to 1 Si; Si to 1 Mo and 1 Si; H to 1 Mo"}, "after": {"eV_against_the_top_on_the_structures_mesh": -0.48, "parting_Si10–H12_Å": 2.83, "bonded": "N to 1 Si; Si to 1 Mo and 1 Si; H to 1 Mo and 1 Si"}}, "at_the_top": {"bonds_to_the_slab_Å": {"N5–Si(s)": [1.92], "Si10–Si(s)": [2.85], "Si10–Mo(s)": [3.04], "H12–Mo(s)": [1.87]}, "own_bonds_Å": {"C1–N5": 1.49, "N5–C6": 1.49, "N5–Si10": 1.85, "Si10–H11": 1.49, "Si10–H12": 1.62, "Si10–H13": 1.48}, "bader_charge_e": -0.17, "bader_charges_e": {"C1": 0.27, "N5": -1.58, "C6": 0.25, "Si10": 2.52}, "work_function_eV": {"the_layer_alone": 5.22, "with_it": 4.59}, "wavenumbers_cm-1": "114i 100 136 144 200 205 215 254 308 347 423 444 472 573 701 743 821 896 997 1073 1075 1106 1149 1205 1383 1405 1411 1422 1432 1440 1582 2159 2198 2935 2943 3012 3014 3062 3079", "to_the_nearest_spectators_Å": ["H9–I(l) 2.74", "H2–I(l) 2.90", "H13–I(l) 2.98"], "structure_Å": "C1 0.00 0.00 2.11; H2 -1.01 0.12 1.72; H3 -0.05 -0.10 3.21; H4 0.61 0.88 1.84; N5 0.62 -1.22 1.53; C6 1.96 -1.39 2.17; H7 2.50 -0.44 2.12; H8 1.84 -1.68 3.23; H9 2.54 -2.17 1.65; Si10 -0.46 -2.73 1.59; H11 -1.33 -2.44 2.76; H12 -1.58 -2.43 0.46; H13 0.52 -3.83 1.77; Si(s) 0.86 -1.14 -0.37; Mo(s) -1.19 -2.65 -1.35; I(l) 3.97 -4.41 2.31; I(l) -3.60 0.48 3.00; I(l) 1.35 -6.60 1.06"}}, "notes": ["The two faces' tops are bound in unlike ways, so their difference includes a change of path.", "In RPBE the reactant lies above the free molecule at this structure, so barriers and rates from that state mean little there."], "doubts": ["The barrier to getting through the layer from the gas has no estimate here, and may be what limits this step."], "notes_on_the_results": {"doubts": ["SiH3N(CH3)2*, with the layer, moves an atom of the slab by about 0.86 Å, so it doesn't simply lie on the face as that was cut.", "H*, with the layer, moves an atom of the slab by about 0.96 Å, so it doesn't simply lie on the face as that was cut.", "The top, with the layer, moves an atom of the slab by about 1.63 Å, so it doesn't simply lie on the face as that was cut."]}, "run_times": ["a search for a fragment's layers with the learned potential PET-MAD (102 atoms): 2,400 s on 16 vCPUs (AMD EPYC).", "anneals by molecular dynamics, and relaxations with a learned potential, and not DFT (91 atoms): 99 s on one shared H100.", "relaxations with a learned potential, and not DFT (91 atoms): 2 s on one shared H100.", "rev-vdW-DF2 relaxation of a slab in our DFT code, 5 runs (91 atoms): 82 to 231 s each on 16 vCPUs (AMD EPYC, Intel Xeon).", "rev-vdW-DF2 single point on a slab in our DFT code, with a search for lower electronic states, 3 runs (91 to 104 atoms): 75 to 299 s each on 16 vCPUs (AMD EPYC, Intel Xeon).", "a search for a fragment's poses with the learned potential PET-MAD (97 atoms): 1,043 s on 16 vCPUs (AMD EPYC).", "a search for a step's saddles with the learned potential PET-MAD, 2 runs (97 to 104 atoms): 1,905 to 2,094 s each on 16 vCPUs (AMD EPYC, Intel Xeon).", "a search for a fragment's poses among spectators with the learned potential PET-MAD (104 atoms): 738 s on 16 vCPUs (Intel Xeon).", "rev-vdW-DF2 search for a saddle and its ends in our DFT code, with the learned potential PET-MAD choosing the steps (104 atoms): 718 s on 16 vCPUs (AMD EPYC).", "r²SCAN+rVV10 single point on a slab in our DFT code, with a search for lower electronic states, 2 runs (91 to 104 atoms): 192 to 217 s each on 16 vCPUs (AMD EPYC, Intel Xeon).", "optB88-vdW single point on a slab in our DFT code, with a search for lower electronic states, 2 runs (91 to 104 atoms): 60 to 79 s each on 16 vCPUs (AMD EPYC).", "RPBE single point on a slab in our DFT code, with a search for lower electronic states, 2 runs (91 to 104 atoms): 40 to 61 s each on 16 vCPUs (AMD EPYC).", "rev-vdW-DF2 force constants of an adsorbate by finite differences in our DFT code, 3 runs (104 atoms): 262 to 1,113 s each on 16 vCPUs (AMD EPYC, Intel Xeon)."]}